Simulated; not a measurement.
{"formula": "Tl3La2ScTe6", "space_group": "C2/m", "property": "relaxed structure and formation energy", "method": {"name": "r²SCAN+rVV10", "program": "our DFT code"}, "notes": ["A learned potential took the relaxation's first steps, and DFT finished it. No distortion of lower symmetry was looked for, except any that an order of spins or orbitals brings, so the crystal may be unstable against one.", "The values with spin–orbit coupling rest on a further run, with no atom moved. All the others leave it out. In our tests on six compounds, our DFT code and VASP differed by 0.01 eV per atom on average in the coupling's effect on the formation energy.", "The hull is built from a list of measured and predicted phases of these elements, in the same method. Most of those were relaxed by a learned potential and then loosely by DFT, which in a few left the potential's cell as it was.", "In our tests the cohesive energies of 22 transition metals missed by 0.4 eV per atom on average, and a compound carries its elements' errors in proportion.", "Without spin–orbit coupling, which lowers free atoms of Tl, Pb, Bi and Po, the cohesive energy is too high.", "A label such as Tl1 counts that element's sites, in the structure's order.", "Our list of phases has no other structure of this formula, so none was compared.", "Without spin–orbit coupling, a narrow gap in r²SCAN+rVV10 of a compound of Sb, Te, Hg or Tl can be too wide as well as too narrow.", "With spin–orbit coupling a gap in r²SCAN+rVV10 is usually too narrow, so it needn't be nearer the real one than the gap without."], "values": {"formation_energy_eV_per_atom": -1.224, "energy_above_hull_meV_per_atom": 16, "cohesive_energy_eV_per_atom": 4.12, "band_gap_eV": 0.79, "gap_is_direct": false, "least_direct_gap_eV": 1.26, "density_g_per_cm3": 6.68, "volume_Å3_per_atom": 35.25, "magnetic_order": "none", "formation_energy_with_spin_orbit_eV_per_atom": -1.186, "band_gap_with_spin_orbit_eV": 0.69, "least_direct_gap_with_spin_orbit_eV": 1.11, "dimensions_of_bonding": 3, "is_polar": false, "nearest_neighbours_Å": {"Sc–Te": 2.98, "La–Te": 3.2, "Tl–Te": 3.4}, "neighbours": {"Tl1": "6 Te (4 at 3.40 and 2 at 3.56 Å) [TlTe₆ octahedron, angles 76 to 104°]", "Tl2": "6 Te (2 at 3.40, 2 at 3.42 and 2 at 3.53 Å) [TlTe₆ octahedron, angles 76 to 101°]", "La": "6 Te (2 at 3.20, 2 at 3.21 and 2 at 3.22 Å) [LaTe₆ octahedron, angles 82 to 93°]", "Sc": "6 Te (4 at 2.98 and 2 at 3.02 Å) [ScTe₆ octahedron]", "Te1": "1 Sc at 3.02 Å, 2 La at 3.22 Å and 3 Tl (2 at 3.42 and 1 at 3.56 Å)", "Te2": "1 Sc at 2.98 Å, 2 La at 3.20 and 3.21 Å and 3 Tl (2 at 3.40 and 1 at 3.53 Å)"}, "lowest_mixture_of_other_formulas": [{"formula": "TlLaTe2", "space_group": "R-3m", "share_of_atoms": 0.667, "formation_energy_eV_per_atom": -1.321, "structure_is_by_analogy": true}, {"formula": "TlScTe2", "space_group": "R-3m", "share_of_atoms": 0.333, "formation_energy_eV_per_atom": -1.079, "structure_is_from": "the Materials Project"}], "energy_above_that_mixture_meV_per_atom": 16}, "structure": {"cell": {"a": 7.814, "b": 13.5, "c": 8.432, "beta": 107.96}, "sites": [["Tl", "2a", 0, 0, 0], ["Tl", "4g", 0, 0.3265, 0], ["La", "4h", 0, 0.1656, 0.5], ["Sc", "2d", 0, 0.5, 0.5], ["Te", "4i", 0.2637, 0, 0.7234], ["Te", "8j", 0.227, 0.3446, 0.7156]], "relaxed_in": "r²SCAN+rVV10", "before_relaxation": {"source": "a calculated one from the Alexandria database", "space_group": "C2/m", "cell": {"a": 7.872, "b": 13.609, "c": 8.53, "beta": 107.93}, "sites": [["Tl", "2a", 0, 0, 0], ["Tl", "4g", 0, 0.3279, 0], ["La", "4h", 0, 0.1658, 0.5], ["Sc", "2d", 0, 0.5, 0.5], ["Te", "4i", 0.2621, 0, 0.719], ["Te", "8j", 0.2265, 0.3444, 0.713]]}}, "notes_on_the_results": {"notes": ["Through its 6 Te, each Tl shares edges with 6 Tl, 4 La and 2 Sc, and corners with 4 La and 2 Sc. Through its 6 Te, La shares edges with 6 Tl, 3 La and 3 Sc, and corners with 6 Tl. Through its 6 Te, Sc shares edges with 6 Tl and 6 La, and corners with 6 Tl.", "The formation energy is relative to hcp Tl, double hcp La, hcp Sc (ferromagnetic in r²SCAN+rVV10, unlike the real metal; the moments lower that metal by about 40 meV per Sc atom) and trigonal Te.", "No moments survive from a start with parallel spins.", "The band gap is indirect, from the zone-boundary point k = (0, 0, 0.5) to a point near k = (0.65, 0, −0.44). The least direct gap lies at the zone-boundary point k = (0, 0, 0.5). Here k is in the reciprocal axes of the conventional cell."], "on_the_method": {"known_error": "On compounds with a large volume per atom in our tests, it missed measured formation enthalpies by 0.06 eV per atom and volumes by 1.7% on average. Its competing phases and elements may have used any of our builds. Put on one zero, their energies agreed within 0.13 meV per atom in nine of ten, but about one magnetic run in fifty ended in another state."}}, "run_times": {"relaxation_and_ground_state": ["The learned potential PET-MAD, first guess at the structure, which DFT may not use (12 atoms): 10 s on 4 vCPUs (Intel Xeon).", "Our DFT code, r²SCAN+rVV10 single point, 2 runs (12 atoms): 17 s (30 k-points) and 40 s (3×3×3 k-mesh, spin-polarised) on 4 vCPUs (Intel Xeon).", "Our DFT code, r²SCAN+rVV10 relaxation, 2 runs (12 atoms): 7 s (100 k-points, 2 steps) and 14 s (3×3×3 k-mesh, 6 steps) on 16 vCPUs.", "Our DFT code, r²SCAN+rVV10 single point with band energies, 2 runs (12 atoms, 63 k-points): 9 s (bands at 24 k-points) and 17 s (bands at 85 k-points) on 16 vCPUs (Intel Xeon).", "Our DFT code, r²SCAN+rVV10+SOC single point with band energies, 2 runs (12 atoms, 30 k-points): 18 s (bands at 12 k-points) and 38 s (with a search for the band edges over many further k-points) on 16 vCPUs (Intel Xeon).", "Together these used 32 vCPU-minutes."]}}